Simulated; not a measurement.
{"material": "Sc3SnC", "space_group": "Pm-3m (221)", "method": "Plane-wave PAW DFT in our DFT code, on a perfect, fully ordered crystal, which may really be disordered, or stable only at another pressure or temperature. The main method, r²SCAN, relaxed it at 0 K within its space group, and searched its primitive cell for a lower electronic or magnetic state. Its Fermi surface is in r²SCAN, PBEsol, LAK (the meta-GGA of Lebeda, Aschebrock and Kümmel), HSE06 and r²SCAN with spin–orbit coupling, all from that structure and any moments, with no further search. Spin–orbit coupling is left out unless it's named. The interpolated bands were cut into sheets at a row of energies, for a thermal mean at 295 K, and Chambers's formula was summed over the electrons' semiclassical orbits on them, without magnetic breakdown. Except in any section on phonons, the scattering isn't calculated. Every state is assumed to have either the same mean free path λ or the same relaxation time, whose size then cancels from the weak-field Hall coefficient.", "definitions": "The Hall tensor R is that of E = (R B) × J, and is negative for electrons. Its mean is a third of its trace. The Hall density is 1/|eR|, from that mean, and counts the carriers only for a single round pocket. ρλ is the resistivity times an equal path, and its mean is that of the mean conductivity. The Hall mobility is the size of the mean R over the mean resistivity, so in an anisotropic metal it mixes directions. It's left out where the anisotropy is extreme, or puts it above the mobility for every choice of axes. The ballistic conductance is per area of the named plane. x lies along a, y in the plane of a and b, and z at right angles to both.", "tests": "Our tests, as shares of a Hall tensor's largest component (or of 0.5e-10 m³/C, if that is more), for assumed scattering: in the main method, finer meshes and sheets moved about 4,000 metals' tensors at 0 K by a median 0.3%, about one in 100 by over 10%, and the worst by 56%. Our own sum over the triangles stands in for the orbits where the usual sheets failed, where ρλ differs over tenfold between directions, or where the tensors at 0 and 295 K lie very far apart. In PBEsol, VASP with BoltzTraP2 repeated 131 cells of up to 8 atoms within a median 2.5% for equal paths and 5% for equal times, though a tenth were over about 20% off, and the worst 73%. The finer settings moved the mean transverse magnetoresistance at 100 T nm by a median 0.3% of itself and up to 20%, where it's over 0.001%. HSE06's k-mesh is twice as coarse as the others', and neither it nor the phonons' meshes were tested.", "lab_check": "Our Hall coefficients missed their lab check, which was fixed beforehand for equal paths. In 15 nonmagnetic compounds at room temperature, two of them silicides and none an aluminide, the main method's differed from the measured ones by a median 59%, with one sign wrong, and 5 of 14 elements' signs were wrong too. For equal times the compounds' differed by 57%, with no sign wrong. With the phonons' own scattering they differed by 39%, with no sign wrong, in the 14 that gave a value. Most of the measurements are of films or were read off figures, and three doubtful ones were left out. Other studies of three of our worst misses, which we looked for only afterwards, differ from those used by up to tenfold and lie nearer to ours, so these figures may overstate our errors up to twofold.", "series": ["Crystals in Pm-3m with 1 C, 1 Sn and 3 X in the primitive cell: Hall coefficients", "Crystals in Pm-3m with 1 C, 3 Sc and 1 X in the primitive cell: Hall coefficients"], "doubts": ["Some of these results are doubtful; see the notes after them."], "with_the_phonons'_scattering": {"method": "The linearised Boltzmann equation was solved at 295 K, at each functional's own 0 K lattice and without spin–orbit coupling, with harmonic phonons and their couplings from density-functional perturbation theory. It leaves out thermal expansion, anharmonicity, defects and all other scattering. The mean free path is ρλ over the resistivity, averaged over three axes.", "by_method": {"r²SCAN": {"Hall_coefficient_1e-10_m3_C": -4.04, "resistivity_uohm_cm": 25.3, "mean_free_path_nm": 7.82, "Hall_mobility_cm2_V_s": 16.0, "cell_lengths_A": [4.523, 4.523, 4.523]}}, "the_resistivity's_lab_check": "This method missed its lab check. At room temperature the main method differed from the measured phonon-limited resistivities of 10 compounds by a factor of 1.6 on average (7 too low). Studies of one compound can differ by 70%. It differed from 16 less certain values, most of which include defects' resistance, by a factor of 1.9 on average (15 too low)."}, "Hall_coefficient_at_295_K_for_assumed_scattering_1e-10_m3_C": {"r²SCAN": {"equal_mean_free_paths": -3.87, "equal_relaxation_times": -4.13}, "PBEsol": {"equal_mean_free_paths": -4.18, "equal_relaxation_times": -4.36}, "LAK": {"equal_mean_free_paths": -3.8, "equal_relaxation_times": -3.84}, "HSE06": {"equal_mean_free_paths": -3.78, "equal_relaxation_times": -4.03}, "r²SCAN with spin–orbit coupling": {"equal_mean_free_paths": -3.87, "equal_relaxation_times": -4.12}}, "its_mean_for_equal_paths": {"sign": "All 5 methods with a value have it negative, though they share that assumption.", "range_across_methods_1e-10_m3_C": 0.4, "as_percent_of_their_mean_size": 10.0}, "from_that_mean": {"r²SCAN": {"sign": "as of electrons", "Hall_density_1e22_per_cm3": 1.61, "Hall_density_per_atom": 0.299, "Hall_mobility_for_each_nm_of_path_cm2_V_s": 1.96}, "PBEsol": {"sign": "as of electrons", "Hall_density_1e22_per_cm3": 1.49, "Hall_density_per_atom": 0.276, "Hall_mobility_for_each_nm_of_path_cm2_V_s": 2.11}, "LAK": {"sign": "as of electrons", "Hall_density_1e22_per_cm3": 1.64, "Hall_density_per_atom": 0.304, "Hall_mobility_for_each_nm_of_path_cm2_V_s": 1.9}, "HSE06": {"sign": "as of electrons", "Hall_density_1e22_per_cm3": 1.65, "Hall_density_per_atom": 0.306, "Hall_mobility_for_each_nm_of_path_cm2_V_s": 1.91}, "r²SCAN with spin–orbit coupling": {"sign": "as of electrons", "Hall_density_1e22_per_cm3": 1.61, "Hall_density_per_atom": 0.298, "Hall_mobility_for_each_nm_of_path_cm2_V_s": 1.96}}, "by_band_in_r²SCAN_for_equal_paths": {"about": "The bands near the Fermi level, upwards in energy, but for those with next to no part. Two that a screw axis sticks together on a face of the zone count as one.", "bands": [{"percent_of_the_conductivity": 51.8, "part_of_the_mean_Hall_coefficient_1e-10_m3_C": -1.75}, {"percent_of_the_conductivity": 48.2, "part_of_the_mean_Hall_coefficient_1e-10_m3_C": -2.11}]}, "magnetoresistance": {"about": "The rise of the resistivity in a field, in % and to no finer than 0.001, for equal paths. It depends only on the field times the path. A mean is over fields and currents along x, y and z. These values have no lab check.", "transverse_mean": {"r²SCAN": {"100 T nm": 0.27, "1000 T nm": 13.0}, "PBEsol": {"100 T nm": 0.25, "1000 T nm": 11.0}, "LAK": {"100 T nm": 0.2, "1000 T nm": 13.0}, "HSE06": {"100 T nm": 0.2, "1000 T nm": 13.0}, "r²SCAN with spin–orbit coupling": {"100 T nm": 0.24, "1000 T nm": 13.0}}, "longitudinal_mean": {"r²SCAN": {"100 T nm": 0.058, "1000 T nm": 1.6}, "PBEsol": {"100 T nm": 0.059, "1000 T nm": 1.4}, "LAK": {"100 T nm": 0.042, "1000 T nm": 1.7}, "HSE06": {"100 T nm": 0.036, "1000 T nm": 1.4}, "r²SCAN with spin–orbit coupling": {"100 T nm": 0.048, "1000 T nm": 1.6}}}, "Fermi_surface": {"r²SCAN": {"rho_lambda_1e-16_ohm_m2": 19.8, "mean_speed_1e5_m_s": 3.63, "ballistic_conductance_1e15_S_m2": {"(001)": 0.408, "(110)": 0.363, "(111)": 0.364}}, "PBEsol": {"rho_lambda_1e-16_ohm_m2": 19.8, "mean_speed_1e5_m_s": 3.47, "ballistic_conductance_1e15_S_m2": {"(001)": 0.404, "(110)": 0.364, "(111)": 0.364}}, "LAK": {"rho_lambda_1e-16_ohm_m2": 20.0, "mean_speed_1e5_m_s": 3.79, "ballistic_conductance_1e15_S_m2": {"(001)": 0.405, "(110)": 0.359, "(111)": 0.36}}, "HSE06": {"rho_lambda_1e-16_ohm_m2": 19.8, "mean_speed_1e5_m_s": 4.32, "ballistic_conductance_1e15_S_m2": {"(001)": 0.411, "(110)": 0.36, "(111)": 0.364}}, "r²SCAN with spin–orbit coupling": {"rho_lambda_1e-16_ohm_m2": 19.8, "mean_speed_1e5_m_s": 3.63, "ballistic_conductance_1e15_S_m2": {"(001)": 0.408, "(110)": 0.363, "(111)": 0.364}}}, "at_0_K": {"Hall_coefficient_1e-10_m3_C": {"r²SCAN": {"equal_mean_free_paths": -3.73, "equal_relaxation_times": -4.11}}, "largest_change_of_a_component_with_finer_meshes_and_sheets_in_r²SCAN": {"equal_mean_free_paths": {"1e-10_m3_C": 0.003, "percent_of_the_largest_component": 0.1}, "equal_relaxation_times": {"1e-10_m3_C": 0.001, "percent_of_the_largest_component": 0.0}}}, "copper_calculated_likewise": {"Hall_coefficient_at_295_K_1e-10_m3_C": {"with_the_phonons'_scattering": {"r²SCAN": -0.399, "PBEsol": -0.389, "RPBE": -0.477}, "equal_mean_free_paths": {"r²SCAN": -0.357, "PBEsol": -0.358, "LAK": -0.35, "HSE06": -0.375}, "equal_relaxation_times": {"r²SCAN": -0.452, "PBEsol": -0.453, "LAK": -0.444, "HSE06": -0.472}}, "transverse_magnetoresistance_at_100_T_nm_percent": {"r²SCAN": 0.027, "PBEsol": 0.027, "LAK": 0.027, "HSE06": 0.028}}, "structure_in_r²SCAN": {"conventional_cell": {"lengths_A": [4.523, 4.523, 4.523], "angles_deg": [90.0, 90.0, 90.0]}, "primitive_vectors_A": [[4.523, 0.0, 0.0], [0.0, 4.523, 0.0], [0.0, 0.0, 4.523]], "fractional_sites": [["Sc", 0.0, 0.5, 0.5], ["Sc", 0.5, 0.0, 0.5], ["Sc", 0.5, 0.5, 0.0], ["Sn", 0.0, 0.0, 0.0], ["C", 0.5, 0.5, 0.5]]}, "notes_on_the_results": {"doubts": ["In HSE06 the program warned of a possible lower state, with a gap or unpaired spins, though true metals can get that warning too. None was searched for."]}, "run_times": ["r²SCAN relaxation of the crystal, with a search for lower electronic states, in our DFT code (5 atoms): 35 s on 32 vCPUs (AMD EPYC 9755).", "r²SCAN Fermi sheets at 295 K, with their orbits in a magnetic field, in our DFT code (5 atoms): 28 s on 16 vCPUs (Intel Xeon).", "r²SCAN Fermi sheets at 0 K, with their orbits in a magnetic field, in our DFT code, 2 runs (5 atoms): 6 to 19 s each on 16 vCPUs (AMD EPYC, AMD EPYC 9755).", "PBEsol Fermi sheets at 295 K, with their orbits in a magnetic field, in our DFT code (5 atoms): 25 s on 16 vCPUs (Intel Xeon).", "LAK Fermi sheets at 295 K, with their orbits in a magnetic field, in our DFT code (5 atoms): 19 s on 16 vCPUs (AMD EPYC 9755).", "HSE06 Fermi sheets at 295 K, with their orbits in a magnetic field, in our DFT code (5 atoms): 38 s on 16 vCPUs (AMD EPYC 9755).", "r²SCAN with spin–orbit coupling Fermi sheets at 295 K, with their orbits in a magnetic field, in our DFT code (5 atoms): 27 s on 16 vCPUs (Intel Xeon).", "r²SCAN phonons and their Hall coefficient, in our DFT code (5 atoms): 303 s on 32 vCPUs (AMD EPYC 9755)."]}